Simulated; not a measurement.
{"formula": "CsBrCl", "space_group": "I4/mmm", "property": "refractive index and optical absorption", "method": {"name": "r²SCAN+rVV10 by independent particles, moved to HSE06's gap, without excitons, local fields, phonons or spin–orbit coupling", "program": "dft", "known_error": "In our tests on 54 crystals with direct gaps over 1.2 eV, it missed the refractive index measured below the gap by 3% on average, while Abbe numbers were about a quarter too high, and absorption near the edge was often only half the measured."}, "notes": ["Local fields, which are strong in a molecule or a molecular ion, would lower the index most along its bonds, and can halve the birefringence.", "The onsets share the error of HSE06's gap. In our tests on 150 semiconductors to which it gave 1 to 4 eV, HSE06 missed the measured gap by 0.3 eV on average, and was up to about 1 eV too narrow in ionic ones.", "Coordinates of k are in the reciprocal axes of the conventional cell.", "The remaining notes are on the crystal's structure and ground state.", "The gap of a halide in r²SCAN+rVV10 is typically 25 to 35% too narrow, by our tests."], "values": {"refractive_index_at_long_wavelengths": 1.88, "electronic_permittivity": 3.71, "refractive_index_at_589_nm": 2.02, "refractive_index_at_589_nm_by_polarisation": {"across c": 1.61, "along c": 2.85}, "birefringence_at_long_wavelengths": 0.879, "birefringence_at_589_nm": 1.245, "abbe_number": 6.9, "onset_of_direct_absorption_at_1_per_μm_eV": 3.3, "onset_above_band_gap_eV": 0.0, "onset_of_direct_absorption_at_10_per_μm_eV": 3.34, "direct_absorption_at_589_nm_per_μm": 0, "efficiency_of_an_ideal_solar_cell_0.5_μm_thick_by_direct_absorption_percent": 2.3}, "structure": {"cell": {"a": 4.718, "c": 21.381}, "sites": [["Cs", "4e", 0, 0, 0.1513], ["Br", "4e", 0, 0, 0.4427], ["Cl", "4e", 0, 0, 0.3108]], "relaxed_in": "r²SCAN+rVV10", "starting_structure": "a calculated one, made by putting other elements into a structure from the Materials Project or the Crystallography Open Database and relaxing it with the learned potential PET-OMat"}, "ground_state": {"method": "r²SCAN+rVV10", "program": "dft", "energy_above_hull_meV_per_atom": 25, "magnetic_order": "none"}, "notes_on_the_results": {"notes": ["Every transition is moved up by 0.65 eV, which makes the least direct gap 3.30 eV, as in HSE06. That is also its band gap.", "The transition across r²SCAN+rVV10's least direct gap, at the zone-boundary point k = (0, 0, 1), is allowed: its Kane energy 2|p|²/m is 4.29 eV, as a mean over polarisations (0.00 across c and 13 along c).", "Some polarisation reaches 1 per μm at 3.30 eV, and at 3.60 eV all of them do, a spread of 0.30 eV. By axis, it is first reached at 3.60 eV across c and 3.30 eV along c.", "Up to 10 eV, the mean ε₂, smoothed by 0.1 eV, has peaks of 19 at 3.6 eV, 1.5 at 7.6 eV and 3.4 at 10.0 eV.", "The mean indices, the absorption, its onsets and the efficiency are from n and k averaged over the three principal polarisations, whose permittivities are the eigenvalues of the complex tensor. The electronic permittivity is the mean of those eigenvalues in the static limit, and so needn't be the mean index squared.", "At photon energies where a polarisation has a negative ε₁ and an ε₂ under 0.05, it reflects light and hardly absorbs it, so its k counts as zero in the absorption, the onsets and the efficiency."]}, "run_times": {"this_property": ["HSE06 single point with band energies (6 atoms, 75 k-points, bands at 4 k-points): 8 s on 16 vCPUs (AMD EPYC).", "r²SCAN+rVV10 single point with independent-particle optics (6 atoms, 72 k-points, 64 bands, k·p interpolation between the k-points): 11 s on 4 vCPUs (AMD EPYC).", "r²SCAN+rVV10 single point with independent-particle optics (6 atoms, 72 k-points, 1 k-point for the optics, 17 empty bands): 10 s on 4 vCPUs (AMD EPYC).", "Together these used 3.5 vCPU-minutes."]}}